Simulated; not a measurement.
{"formula": "CuTaN2", "space_group": "R-3m", "property": "surface energy and band edges", "of": {"face": "(0 1 -1 5)", "terminations": ["Cu, with TaN2 at 1.07 Å beneath it as cut", "TaN2, with Cu at 1.07 Å beneath it as cut"]}, "method": {"name": "r²SCAN on a slab", "program": "dft"}, "notes": ["The slab's two sides differ, so its energy and stress are their means, and any pair of numbers is in the order of the terminations.", "The slab is bare and stoichiometric. A learned potential (PET-OMat) chose its cut.", "The values leave out spin–orbit coupling."], "caution": "Some of these results are doubtful; see the notes after them.", "structure": {"cell": {"a": 3.139, "c": 17.389}, "sites": [["Cu", "3a", 0, 0, 0], ["Ta", "3b", 0, 0, 0.5], ["N", "6c", 0, 0, 0.1061]], "relaxed_in": "r²SCAN", "starting_structure": "a calculated one from the Materials Project", "slab": {"atoms": 40, "thickness_A": 21.4, "surface_cell": {"a": 3.14, "b": 7.52, "gamma": 78.0}}}, "values": {"mean_surface_energy_J_per_m2": null, "ionisation_energy_eV": null, "electron_affinity_eV": null}, "ground_state": {"method": "r²SCAN", "program": "dft", "energy_above_hull_meV_per_atom": 149, "magnetic_order": "none"}, "notes_on_the_results": {"notes": ["As cut, the slab seems to have an electric field inside, from a polar cut or from charge that passes between its sides, and it wasn't relaxed. Another termination of this face needn't have one. Such a field tilts a slab's levels, and makes its energy depend on its thickness. So its figures are unreliable, and none is given as a value.", "The cut breaks 8.7 Ta–N (2.10 Å) and 4.3 Cu–N (1.85 Å) bonds per nm², besides 8.7 Ta–Ta (3.14 Å) contacts, for the two new faces together.", "The remaining notes are on the crystal's structure and ground state.", "At its size, the gap in r²SCAN is typically 20 to 40% too narrow, by our tests, and can be under half the real one."], "on_the_method": {"known_error": "None applies, since it gives no value."}}, "run_times": {"this_property": ["The learned potential PET-OMat, first guess at the structure, which DFT may not use (4 atoms): 10 s on 4 vCPUs (Intel Xeon).", "The learned potential PET-OMat, screening and relaxations of candidate slabs, 3 runs (at most 128 atoms): from 62 s (1 face) to 3.0 min (12 faces) on 16 vCPUs, summing to 5.2 min.", "r²SCAN relaxation in a fixed cell, 6 runs (cell with vacuum): from 19 s (28 atoms, 24 k-points, 5 steps) to 3.0 min (80 atoms, 16 k-points, 7 steps) on 16 vCPUs, summing to 5.6 min.", "r²SCAN single point, 9 runs (cell with vacuum): from 12 s (32 atoms, 45 k-points) to 2.6 min (40 atoms, 144 k-points) on 16 vCPUs, summing to 6.6 min.", "r²SCAN single point, 7 runs: from 6 s (4 atoms, 585 k-points) to 42 s (4 atoms, 4,464 k-points) on 4 vCPUs, summing to 96 s.", "r²SCAN single point with band energies, 3 runs (cell with vacuum): from 16 s (32 atoms, 45 k-points, bands at 28 k-points) to 61 s (80 atoms, 18 k-points, bands at 23 k-points) on 16 vCPUs, summing to 2.0 min.", "r²SCAN single point with band energies, 2 runs (4 atoms, bands at 1 k-point): 3 s (432 k-points) and 4 s (400 k-points) on 4 vCPUs.", "HSE06 single point with band energies (4 atoms, 432 k-points, bands at 4 k-points): 12 s on 16 vCPUs (AMD EPYC).", "HSE06 single point, 3 runs (cell with vacuum): from 29 s (24 atoms, 18 k-points) to 2.8 min (56 atoms, 12 k-points) on 16 vCPUs (AMD EPYC), summing to 3.9 min.", "Together these used 6.4 vCPU-hours.", "These runs were for 4 cuts of its faces together."]}}